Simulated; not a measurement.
{"formula": "CaMoON2", "space_group": "P1", "property": "band gap under pressure", "method": {"name": "r²SCAN, from cells of slightly less and more volume with the shape and atoms relaxed, at 0 K", "program": "dft", "known_error": "In our tests of r²SCAN on nine mostly stiff crystals without moments, the gap's dE/d ln V was on average 1.0 eV from the measured one and its dE/dP 7 meV per GPa, though a soft crystal's error per GPa can be many times that."}, "notes": ["The remaining notes are on the crystal's structure and ground state.", "The gap in r²SCAN is typically 20 to 30% too narrow, by our tests."], "caution": "Some of these results are doubtful; see the notes after them.", "values": {"gap_slope_with_pressure_meV_per_GPa": -30.6, "gap_slope_with_log_volume_eV": 3.63, "least_direct_gap_slope_with_log_volume_eV": null, "hydrostatic_bulk_modulus_GPa": 119}, "structure": {"cell": {"a": 5.508, "b": 5.554, "c": 9.692, "alpha": 74.82, "beta": 73.49, "gamma": 60.98}, "sites": [["Ca", "1a", 0, 0, 0], ["Ca", "1a", 0.2401, 0.2393, 0.2529], ["Ca", "1a", 0.4877, 0.485, 0.4987], ["Ca", "1a", 0.7493, 0.7793, 0.7349], ["Mo", "1a", 0.0909, 0.1515, 0.6328], ["Mo", "1a", 0.3628, 0.3939, 0.872], ["Mo", "1a", 0.6388, 0.6177, 0.1175], ["Mo", "1a", 0.8747, 0.8537, 0.3674], ["O", "1a", 0.0828, 0.8928, 0.5383], ["O", "1a", 0.5154, 0.0254, 0.5397], ["O", "1a", 0.5585, 0.3616, 0.0539], ["O", "1a", 0.7895, 0.238, 0.3067], ["N", "1a", 0.0189, 0.4741, 0.0367], ["N", "1a", 0.2187, 0.309, 0.7565], ["N", "1a", 0.2257, 0.7038, 0.265], ["N", "1a", 0.31, 0.7349, 0.795], ["N", "1a", 0.4878, 0.9248, 1.0012], ["N", "1a", 0.6793, 0.8013, 0.2671], ["N", "1a", 0.7782, 0.1908, 0.7761], ["N", "1a", 0.9547, 0.4702, 0.5098]], "relaxed_in": "r²SCAN", "starting_structure": "a calculated one from the Open Quantum Materials Database"}, "ground_state": {"method": "r²SCAN", "program": "dft", "energy_above_hull_meV_per_atom": 89, "band_gap_eV": 1.24, "magnetic_order": "none"}, "notes_on_the_results": {"notes": ["With 2% less and more volume (steps of 0.02 in ln V), and the shape and atoms relaxed, the pressure changes by +2.60 and −2.16 GPa, which is a bulk modulus of 119 GPa. Each 1% of volume changes a by 0.17%, b by 0.36% and c by 0.48%, and the angles too.", "The r²SCAN gap changes by −70 meV when squeezed and by +75 meV when stretched, so dE/d ln V is 3.63 eV and dE/dP is −30.6 meV per GPa.", "The least direct gap changes by −70 meV when squeezed and by +82 meV when stretched. Those make no single slope. The squeezed side alone gives a dE/d ln V of 3.49 eV and the stretched side 4.08, and neither counts as a result."]}, "run_times": {"this_property": ["r²SCAN relaxation in a fixed cell, 11 runs (20 atoms, 168 k-points): from 62 s (4 steps) to 3.0 min (8 steps) on 16 vCPUs (Intel Xeon), summing to 20 min.", "r²SCAN single point with band energies, 3 runs (20 atoms): from 14 s (40 k-points, bands at 53 k-points) to 28 s (32 k-points, bands at 95 k-points) on 16 vCPUs (Intel Xeon), summing to 62 s.", "Together these used 5.7 vCPU-hours."]}}